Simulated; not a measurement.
{"formula": "C20H16ClNO", "space_group": "P-1", "property": "band gap", "method": {"name": "HSE06, without phonons or spin–orbit coupling, but for the values that name the coupling", "program": "dft", "known_error": ""}, "notes": ["Coordinates of k are in the reciprocal axes of the conventional cell."], "values": {"band_gap_eV": 2.67, "gap_type": "direct", "valence_top_at": "zone-boundary point k = (0.5, 0, −0.5)", "conduction_bottom_at": "zone-boundary point k = (0.5, 0, −0.5)", "least_direct_gap_eV": 2.67, "band_gap_with_spin_orbit_eV": 2.67}, "structure": {"cell": {"a": 5.62, "b": 11.3, "c": 13.01, "alpha": 114.39, "beta": 100.14, "gamma": 95.87}, "sites": [["C", "2i", 0.0097, 0.2039, 0.0669], ["C", "2i", 0.0039, 0.6829, 0.3399], ["C", "2i", 0.0267, 0.6431, 0.2265], ["C", "2i", 0.0791, 0.9386, 0.1745], ["C", "2i", 0.1174, 0.0061, 0.3024], ["C", "2i", 0.1495, 0.1439, 0.8909], ["C", "2i", 0.1928, 0.2157, 0.0103], ["C", "2i", 0.2012, 0.7634, 0.4321], ["C", "2i", 0.2181, 0.878, -0.0029], ["C", "2i", 0.2337, 0.3088, 0.3984], ["C", "2i", 0.2446, 0.6865, 0.2048], ["C", "2i", 0.2493, 0.4233, 0.3826], ["C", "2i", 0.2633, 0.9477, 0.117], ["C", "2i", 0.367, 0.0953, 0.3784], ["C", "2i", 0.3918, 0.2213, 0.3606], ["C", "2i", 0.4144, 0.6337, 0.7079], ["C", "2i", 0.4234, 0.4516, 0.3279], ["C", "2i", 0.4266, 0.8046, 0.4129], ["C", "2i", 0.4299, 0.748, 0.6914], ["C", "2i", 0.4421, 0.7666, 0.2971], ["H", "2i", 0.0453, 0.2593, 0.1605], ["H", "2i", 0.0991, 0.2877, 0.4418], ["H", "2i", 0.168, 0.3488, 0.6436], ["H", "2i", 0.1265, 0.4911, 0.4132], ["H", "2i", 0.1799, 0.7957, 0.5199], ["H", "2i", 0.2147, 0.0909, 0.5129], ["H", "2i", 0.2598, 0.6572, 0.1161], ["H", "2i", 0.2906, 0.1531, 0.8464], ["H", "2i", 0.2756, 0.6111, 0.749], ["H", "2i", 0.3001, 0.8131, 0.7182], ["H", "2i", 0.3624, 0.8864, 0.9536], ["H", "2i", 0.3682, 0.2819, 0.0596], ["H", "2i", 0.3861, 0.2007, 0.719], ["H", "2i", 0.4432, 1.0085, 0.1654], ["H", "2i", 0.4325, 0.5398, 0.3138], ["H", "2i", 0.5142, 0.0428, 0.349], ["O", "2i", 0.0487, 0.0052, 0.6508], ["N", "2i", 0.3732, 0.122, 0.497], ["Cl", "2i", 0.2214, 0.4607, 0.8886]], "relaxed_in": "r²SCAN+rVV10", "starting_structure": "a measured one from the Crystallography Open Database"}, "ground_state": {"method": "r²SCAN+rVV10", "program": "dft", "energy_above_hull_meV_per_atom": 218, "band_gap_eV": 1.85, "magnetic_order": "none"}, "notes_on_the_results": {"notes": ["The valence bands are as high at the zone-boundary point k = (0.5, 0, 0), to within 0.01 eV.", "Spin–orbit coupling doesn't change the gap in r²SCAN on this structure, and so is taken not to change HSE06's."]}, "run_times": {"this_property": ["HSE06 single point with band energies (78 atoms, 12 k-points, bands at 4 k-points): 68 s on 32 vCPUs (Intel Xeon).", "r²SCAN single point, 2 runs (78 atoms): 17 s (16 k-points) and 41 s (63 k-points) on 16 vCPUs (Intel Xeon).", "r²SCAN single point with band energies, 2 runs (78 atoms, 16 k-points): 57 s (bands at 29 k-points) and 62 s (bands at 80 k-points) on 16 vCPUs (Intel Xeon).", "r²SCAN+SOC single point with band energies (78 atoms, 16 k-points, with a search for the band edges over many further k-points): 61 s on 16 vCPUs (Intel Xeon).", "Together these used 1.7 vCPU-hours.", "Of these, the runs added for a study of the band edges with spin–orbit coupling (methods run: r²SCAN, r²SCAN+SOC) used 63 vCPU-minutes.", "A calculation may also rest on runs that weren't added for it."]}}